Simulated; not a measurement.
{"title": "SiH₃CH₃(g) → SiH₂CH₃* + H*, at the two atoms of one dimer (bare Ge and bare Ge) on Si(001)-2×1, with its top layer of Ge", "sort": "dissociative adsorption", "process": "epitaxy on Si from the vapour, or its doping, pretreatment or contamination", "equation": "SiH₃CH₃(g) → SiH₂CH₃* + H*", "surface": "Si(001)-2×1, with its top layer of Ge: rows of dimers, eight to a cell. It is clean. The site is the two atoms of one dimer (Ge and Ge), which are bare. In the equation, * marks a group on the surface.", "molecules": ["methylsilane"], "series": [{"series": "dissociative adsorption, as the top layers change (reaction: SiH₃CH₃(g) → SiH₂CH₃* + H*; crystal: Si; face: (001)-2×1; cover of the other sites: none; site: the two atoms of one dimer)", "what_changes": "the top layers", "here": "with its top layer of Ge, at the two atoms of one dimer (bare Ge and bare Ge)"}, {"series": "dissociative adsorption, as the reaction changes (crystal: Si; face: (001)-2×1; cover of the other sites: none; top layers: with its top layer of Ge; at the two atoms of one dimer (bare Ge and bare Ge))", "what_changes": "the reaction", "here": "SiH₃CH₃(g) → SiH₂CH₃* + H*"}], "method": {"slab": "The slab has 7 atomic layers, and was built at the bulk's r²SCAN+rVV10 lattice constants. Its lowest two layers are held, as is the underside's ending of H. The top's reconstruction and cover were chosen, and weren't tested against others. For this record DFT relaxed all but the 64 held atoms of the slab's 144 (Ge₁₆Si₉₆H₃₂), in a periodic cell of 15.37 by 15.37 Å at 90° (2.36 nm²) that is 27.5 Å high.", "dft": "Plane-wave PAW DFT in our DFT code, with a cutoff of 510 eV (around which the plane waves fade out), the single k-point (0.25, 0.25), Gaussian smearing of 0.02 eV and a dipole correction. Each gas is one molecule in a box, at the same cutoff. Structures were converged on r²SCAN+rVV10's own forces, to 0.03 eV/Å unless a doubt says otherwise, by our optimiser, in which a learned potential only chooses the next point. Each energy is then a single point with a search for lower electronic states, magnetic ones included. The values in HSE06-D3(BJ), rev-vdW-DF2 and RPBE are such single points on r²SCAN+rVV10's structures, and not those methods' own minima or saddles. RPBE has no dispersion term, so can put a state that dispersion binds, as it does a large adsorbed molecule, far too high.", "search": "Paths were searched with the potential PET-MAD (PET-MAD-S 1.6, learned from r²SCAN without spin), with D3(BJ) added. From 2 choices of reacting atoms it relaxed 220 poses with the bonds half made, tried to climb from 37 of them to saddles, and drove the bonds from 20 other starts, and found 13 paths, repeats included. Some of those tries were on this slab with its other bare atoms of group IV capped by H, since the potential can let them catch the fragments. A saddle from there was only a first guess on the bare slab. 2 of the lowest paths were then tried in DFT. The record gives one that runs downhill from the gas if there is one, and otherwise the lowest, preferring those without side reactions. Each saddle has a negative curvature in DFT, and was followed down on both sides. A lower path, or another reaction altogether, may exist. Any barrier between the gas and the path's start wasn't searched for in DFT.", "zero_point_terms": "They are harmonic, from the vibrations of 14 atoms at and around the reacting bonds, with all the others held. Each is for r²SCAN+rVV10's own states, and needn't suit a method whose value is between others.", "warnings": "The optimiser's points go through the program's interface for dynamics, which can warn of a trajectory's energy whenever the search jumps to an unrelated structure. A real change of electronic state at a given structure shows against its single point, and is then listed as a doubt."}, "known_errors": ["This sort of step missed our check against measurements. Against 3 measured activation energies of hydrides' and HCl's sticking on Si(001) and Ge(001), with zero-point terms added and the lowest of our mechanisms for each, r²SCAN+rVV10 was off by 0.33 eV on average (98% of their mean size), and too low in each. On the same structures the error was 0.26 eV (77%) in HSE06-D3(BJ), 0.21 eV (62%) in rev-vdW-DF2, 0.19 eV (57%) in RPBE. An apparent activation energy of sticking is only a rough measure of the saddle's energy from the gas.", "In 94 random steps of this kind, a second search with two to four times the tries found a path more than 0.1 eV lower, or one with no barrier, in 6, where barriers averaged 1.0 eV. Six slower ones hadn't ended, and neither search can find a mechanism that wasn't among its routes.", "On our structures, mostly of non-metals, VASP's single points repeated 133 of r²SCAN+rVV10's barriers to 0.008 eV on average (1% of their mean size), and 159 reaction energies to 0.012 eV (1%). A finer k-mesh moved such values by under 0.01 eV on average (under 1%), and by 0.17 eV at most.", "Energies are electronic ones, extrapolated to no smearing, with no zero-point, thermal or entropy terms and no spin–orbit coupling. They hold for this slab and coverage, and the slab's size wasn't varied for this case."], "reacting_bonds": {"site_and_mechanism": "SiH₂CH₃ goes to a surface Ge atom and H to the other", "bonds_to_form": ["Si145–Ge12", "H150–Ge11"], "bonds_to_break": ["Si145–H150"]}, "outcome": "One saddle was found on the path.", "values": [{"quantity": "barrier", "definition": "The energy of the saddle less that of the adsorbed complex. The path itself starts 0.03 eV above the latter, and no barrier between those two was calculated.", "eV": {"r²SCAN+rVV10": 0.61, "HSE06-D3(BJ)": 0.69, "rev-vdW-DF2": 0.71, "RPBE": 0.61}, "agreement": "The slab's 3 methods with dispersion span 0.10 eV, or 16% of r²SCAN+rVV10's value.", "zero_point_term_to_add_eV": {"r²SCAN+rVV10": -0.04}}, {"quantity": "saddle's energy from the gas", "definition": "The energy of the saddle less that of the reactants apart. It's negative where the saddle lies below the gas's level.", "eV": {"r²SCAN+rVV10": 0.09, "HSE06-D3(BJ)": 0.06, "rev-vdW-DF2": 0.27, "RPBE": 0.76}, "agreement": "The slab's 3 methods with dispersion agree on the sign, and span 0.21 eV. RPBE, without dispersion, has the same sign as r²SCAN+rVV10.", "zero_point_term_to_add_eV": {"r²SCAN+rVV10": -0.02}}, {"quantity": "reverse barrier", "definition": "The energy of the saddle less that of the path's end.", "eV": {"r²SCAN+rVV10": 1.76, "HSE06-D3(BJ)": 1.83, "rev-vdW-DF2": 1.63, "RPBE": 1.62}, "agreement": "The slab's 3 methods with dispersion span 0.20 eV, or 11% of r²SCAN+rVV10's value.", "zero_point_term_to_add_eV": {"r²SCAN+rVV10": -0.05}}, {"quantity": "largest rise", "definition": "Each method's own largest rise from one state to a later one, between the reactants and the products, among the states that it calculated. In r²SCAN+rVV10 it's from the adsorbed complex to the saddle.", "eV": {"r²SCAN+rVV10": 0.61, "HSE06-D3(BJ)": 0.69, "rev-vdW-DF2": 0.71, "RPBE": 0.76}, "agreement": "The slab's 3 methods with dispersion span 0.10 eV, or 16% of r²SCAN+rVV10's value.", "zero_point_term_to_add_eV": {"r²SCAN+rVV10": -0.04}}, {"quantity": "adsorption energy", "definition": "The energy of the adsorbed complex less that of the reactants apart. It's negative where the gas binds, before it reacts. Only places near the reacting sites were searched.", "eV": {"r²SCAN+rVV10": -0.52, "HSE06-D3(BJ)": -0.63, "rev-vdW-DF2": -0.45, "RPBE": 0.15}, "agreement": "The slab's 3 methods with dispersion agree on the sign, and span 0.18 eV, or 35% of r²SCAN+rVV10's value. RPBE, without dispersion, has the opposite sign to r²SCAN+rVV10.", "zero_point_term_to_add_eV": {"r²SCAN+rVV10": 0.02}}, {"quantity": "reaction energy", "definition": "The energy of the path's end less that of the reactants apart. It's negative where the step releases energy. The product is the minimum in which this path ends, and may not be the lowest.", "eV": {"r²SCAN+rVV10": -1.68, "HSE06-D3(BJ)": -1.77, "rev-vdW-DF2": -1.36, "RPBE": -0.86}, "agreement": "The slab's 3 methods with dispersion agree on the sign, and span 0.41 eV, or 24% of r²SCAN+rVV10's value. RPBE, without dispersion, has the same sign as r²SCAN+rVV10.", "zero_point_term_to_add_eV": {"r²SCAN+rVV10": 0.03}}], "rate_constants": {"about": "log₁₀ of rates in s⁻¹ over one saddle at one site, by harmonic transition-state theory. Each takes its method's energies, and r²SCAN+rVV10's quantum vibrations of the atoms that the zero-point terms cover, with those under 50 cm⁻¹ raised to that. The spread is that of the methods with dispersion. It isn't the whole error, since tunnelling, other paths, anharmonic motion and the other atoms' entropy are left out. None is given where a barrier is too low for the theory, or from a molecule that the method binds by under 3kT. They haven't been checked against measurements, and aren't rates of growth or etching.", "tables": [{"of": "From the gas over the saddle. It's for a free site and an ideal gas at 1 Torr, and holds while adsorbed molecules mostly desorb again. None is given where they would mostly fill the site.", "rates": [{"celsius": 400, "log10_per_second": {"r²SCAN+rVV10": 1.1, "HSE06-D3(BJ)": 1.3, "rev-vdW-DF2": -0.3, "RPBE": -4.0}, "spread_in_decades": 1.6}, {"celsius": 600, "log10_per_second": {"r²SCAN+rVV10": 1.4, "HSE06-D3(BJ)": 1.5, "rev-vdW-DF2": 0.3, "RPBE": -2.5}, "spread_in_decades": 1.2}, {"celsius": 800, "log10_per_second": {"r²SCAN+rVV10": 1.6, "HSE06-D3(BJ)": 1.7, "rev-vdW-DF2": 0.7, "RPBE": -1.6}, "spread_in_decades": 1.0}, {"celsius": 1000, "log10_per_second": {"r²SCAN+rVV10": 1.8, "HSE06-D3(BJ)": 1.9, "rev-vdW-DF2": 1.1, "RPBE": -0.9}, "spread_in_decades": 0.8}]}, {"of": "From the adsorbed complex over the saddle. The molecule can desorb instead, so this doesn't rank gases by how readily they react.", "rates": [{"celsius": 400, "log10_per_second": {"r²SCAN+rVV10": 8.0, "HSE06-D3(BJ)": 7.4, "rev-vdW-DF2": 7.2, "RPBE": null}, "spread_in_decades": 0.8}, {"celsius": 600, "log10_per_second": {"r²SCAN+rVV10": 9.0, "HSE06-D3(BJ)": 8.5, "rev-vdW-DF2": 8.3, "RPBE": null}, "spread_in_decades": 0.7}, {"celsius": 800, "log10_per_second": {"r²SCAN+rVV10": 9.6, "HSE06-D3(BJ)": 9.2, "rev-vdW-DF2": 9.1, "RPBE": null}, "spread_in_decades": 0.5}, {"celsius": 1000, "log10_per_second": {"r²SCAN+rVV10": 10.0, "HSE06-D3(BJ)": 9.7, "rev-vdW-DF2": 9.6, "RPBE": null}, "spread_in_decades": 0.4}]}, {"of": "Backwards from the path's end over the saddle.", "rates": [{"celsius": 400, "log10_per_second": {"r²SCAN+rVV10": 0.0, "HSE06-D3(BJ)": -0.5, "rev-vdW-DF2": 1.0, "RPBE": 1.0}, "spread_in_decades": 1.5}, {"celsius": 600, "log10_per_second": {"r²SCAN+rVV10": 3.0, "HSE06-D3(BJ)": 2.6, "rev-vdW-DF2": 3.7, "RPBE": 3.8}, "spread_in_decades": 1.1}, {"celsius": 800, "log10_per_second": {"r²SCAN+rVV10": 4.8, "HSE06-D3(BJ)": 4.5, "rev-vdW-DF2": 5.5, "RPBE": 5.5}, "spread_in_decades": 1.0}, {"celsius": 1000, "log10_per_second": {"r²SCAN+rVV10": 6.1, "HSE06-D3(BJ)": 5.9, "rev-vdW-DF2": 6.7, "RPBE": 6.7}, "spread_in_decades": 0.8}]}]}, "states": {"about": "All of these are r²SCAN+rVV10's, unless a key names another method. An atom's number is its place in the cell, and a bonded neighbour is any atom within about 1.3 times the sum of the covalent radii, which at a saddle can be a mere contact. Energies count from the surface before the step, with any arriving gas far away. An imaginary wavenumber is from DFT's curvature along a direction that the optimiser's model gave, so its size is a lower limit. Stiff vibrations are the harmonic ones above 1300 cm⁻¹, of the atoms around the reacting bonds alone. Bader's charges are left out where their basins were doubtful, and on a slab with covalent bonds between like atoms, where their signs can mislead. Löwdin's are on another scale, and are too positive by the electrons that their orbitals miss, as their mean shows. A slab's gap and edges are those of the whole thin slab at its k-points, surface states and underside included, so they aren't the material's own. Those points omit Γ, so they can overstate even the slab's gap, and serve only to compare states. Where a molecule has no bound empty level, its LUMO is a state of its box. The dipole is the whole cell's, and is positive where its positive end is on top.", "in_order": [{"state": "the surface before the step", "is": "a minimum", "bonded_neighbours_Å": {"Ge11": "Si23 2.37, Si27 2.37, Ge12 2.52", "Ge12": "Si24 2.45, Si28 2.46, Ge11 2.52"}, "loewdin_charges_e": {"Ge11": 0.19, "Ge12": -0.14, "mean of all atoms": 0.04}, "gap_eV": {"r²SCAN+rVV10": 0.88, "HSE06-D3(BJ)": 1.3}, "band_edges_from_the_vacuum_eV": {"r²SCAN+rVV10": {"highest_filled": -5.35, "lowest_empty": -4.47}, "HSE06-D3(BJ)": {"highest_filled": -5.51, "lowest_empty": -4.21}}, "dipole_e_Å": -0.07}, {"state": "the arriving gas", "is": "a molecule of SiCH₆", "lengths_Å": {"Si145–H150": 1.48}, "stiff_vibrations_per_cm": [1457, 1458, 2216, 2217, 2221, 3039, 3117, 3118], "bonded_neighbours_Å": {"Si145": "H152 1.48, H151 1.48, H150 1.48, C146 1.87", "H150": "Si145 1.48"}, "loewdin_charges_e": {"Si145": 0.74, "H150": -0.1, "mean of all atoms": 0.04}, "homo_lumo_gap_eV": {"r²SCAN+rVV10": 8.06, "HSE06-D3(BJ)": 8.33}}, {"state": "the adsorbed complex", "is": "a minimum off the path, the lowest that was found with the gas whole, which may lie at another site", "energy_eV": -0.52, "lengths_Å": {"Si145–H150": 1.54, "H150–Ge11": 1.91, "Si145–Ge11": 3.24}, "stiff_vibrations_per_cm": [1433, 1436, 1894, 2232, 2253, 3029, 3106, 3118], "bonded_neighbours_Å": {"Ge11": "H150 1.91, Si23 2.39, Si27 2.39, Ge12 2.55", "Si145": "H152 1.48, H151 1.48, H150 1.54, C146 1.85", "H150": "Si145 1.54, Ge11 1.91"}, "loewdin_charges_e": {"Ge11": 0.16, "Si145": 0.82, "H150": -0.1, "mean of all atoms": 0.04}, "gap_eV": {"r²SCAN+rVV10": 0.89, "HSE06-D3(BJ)": 1.3}, "dipole_e_Å": 0.27}, {"state": "the path's start", "is": "a minimum", "energy_eV": -0.49, "lengths_Å": {"Si145–Ge12": 3.92, "H150–Ge11": 1.91, "Si145–H150": 1.54}}, {"state": "the saddle", "is": "a saddle", "energy_eV": 0.09, "lengths_Å": {"Si145–Ge12": 2.73, "H150–Ge11": 1.65, "Si145–H150": 1.82}, "angles_deg": {"H150–Si145–Ge12": 80, "Si145–H150–Ge11": 120}, "imaginary_wavenumber_per_cm": 248, "stiff_vibrations_per_cm": [1436, 1450, 1650, 2125, 2178, 3018, 3094, 3128], "bonded_neighbours_Å": {"Ge11": "H150 1.65, Si23 2.38, Si27 2.39, Ge12 2.52", "Ge12": "Si24 2.40, Si28 2.41, Si145 2.73, Ge11 2.52", "Si145": "H151 1.49, H152 1.50, H150 1.82, C146 1.86, Ge12 2.73", "H150": "Ge11 1.65, Si145 1.82"}, "loewdin_charges_e": {"Ge11": 0.09, "Ge12": -0.21, "Si145": 0.79, "H150": -0.05, "mean of all atoms": 0.04}, "gap_eV": {"r²SCAN+rVV10": 0.91, "HSE06-D3(BJ)": 1.29}, "dipole_e_Å": 0.19}, {"state": "the path's end", "is": "a minimum", "energy_eV": -1.68, "lengths_Å": {"Si145–Ge12": 2.38, "H150–Ge11": 1.54, "Si145–H150": 4.2}, "stiff_vibrations_per_cm": [1447, 1449, 2050, 2168, 2202, 3017, 3094, 3105], "bonded_neighbours_Å": {"Ge11": "H150 1.54, Si27 2.39, Si23 2.39, Ge12 2.50", "Ge12": "Si145 2.38, Si24 2.39, Si28 2.39, Ge11 2.50", "Si145": "H152 1.49, H151 1.49, C146 1.87, Ge12 2.38", "H150": "Ge11 1.54"}, "loewdin_charges_e": {"Ge11": 0.06, "Ge12": -0.08, "Si145": 0.65, "H150": -0.02, "mean of all atoms": 0.04}, "gap_eV": {"r²SCAN+rVV10": 0.91, "HSE06-D3(BJ)": 1.32}, "dipole_e_Å": 0.1}]}, "structures": {"about": "Positions in Å of the reacting groups and the atoms that hold them, with the vacuum along +z. The slab is periodic in its plane, so two bonded atoms may be printed a cell apart. The minima and saddles are r²SCAN+rVV10's.", "the path's start": "Ge11 8.56 7.69 14.70; Ge12 11.01 7.69 15.41; Si23 7.78 5.63 13.78; Si24 11.45 5.90 13.79; Si27 7.77 9.74 13.77; Si28 11.45 9.48 13.79; Si145 7.93 7.49 17.82; C146 8.76 9.00 18.51; H147 8.96 8.85 19.57; H148 9.70 9.18 17.99; H149 8.12 9.88 18.39; H150 7.58 7.74 16.34; H151 8.76 6.27 17.85; H152 6.59 7.22 18.41", "the saddle": "Ge11 8.43 7.68 14.76; Ge12 10.91 7.69 15.20; Si23 7.77 5.62 13.77; Si24 11.45 5.83 13.77; Si27 7.77 9.76 13.78; Si28 11.45 9.55 13.76; Si145 9.53 7.47 17.54; C146 10.24 9.05 18.23; H147 10.04 9.09 19.30; H148 11.30 9.12 18.03; H149 9.75 9.91 17.77; H150 8.14 7.67 16.38; H151 10.28 6.19 17.69; H152 8.29 7.20 18.34", "the path's end": "Ge11 8.31 7.69 14.99; Ge12 10.81 7.69 15.05; Si23 7.79 5.68 13.80; Si24 11.44 5.80 13.73; Si27 7.79 9.69 13.80; Si28 11.43 9.57 13.71; Si145 11.95 7.89 17.13; C146 11.86 9.66 17.72; H147 12.33 9.77 18.70; H148 12.38 10.32 17.03; H149 10.82 9.99 17.81; H150 7.81 7.70 16.45; H151 13.36 7.48 16.90; H152 11.35 6.95 18.12"}, "run_times": ["relaxations with the learned potential PET-MAD and D3(BJ) (144 atoms): 23 s on 8 vCPUs (Intel Xeon).", "r²SCAN+rVV10 relaxation in our DFT code, with the learned potential PET-MAD choosing the steps, 5 runs (144 to 152 atoms): 54 to 140 s each on 16 vCPUs (AMD EPYC).", "r²SCAN+rVV10 single point in our DFT code, with a search for lower electronic states, 8 runs (144 to 152 atoms): 71 to 161 s each on 16 vCPUs (AMD EPYC).", "search for the step's paths with the learned potential PET-MAD and D3(BJ), 2 runs (152 to 166 atoms): 1,252 to 2,641 s each on 16 vCPUs (AMD EPYC, Intel Xeon).", "r²SCAN+rVV10 relaxation of a molecule in our DFT code, with the learned potential PET-MAD choosing the steps (8 atoms): 19 s on 8 vCPUs (AMD EPYC).", "r²SCAN+rVV10 single point of a molecule in our DFT code, with a search for lower electronic states (8 atoms): 18 s on 8 vCPUs (AMD EPYC).", "r²SCAN+rVV10 search for saddles and their ends in our DFT code, with the learned potential PET-MAD choosing the steps (152 atoms): 1,261 s on 16 vCPUs (AMD EPYC).", "rev-vdW-DF2 single point of a molecule in our DFT code, with a search for lower electronic states (8 atoms): 14 s on 8 vCPUs (AMD EPYC).", "RPBE single point of a molecule in our DFT code, with a search for lower electronic states (8 atoms): 9 s on 8 vCPUs (AMD EPYC).", "HSE06-D3(BJ) single point of a molecule in our DFT code, with a search for lower electronic states (8 atoms): 14 s on 8 vCPUs (AMD EPYC).", "rev-vdW-DF2 single point in our DFT code, with a search for lower electronic states (144 atoms): 69 s on 16 vCPUs (AMD EPYC).", "RPBE single point in our DFT code, with a search for lower electronic states (144 atoms): 60 s on 16 vCPUs (AMD EPYC).", "HSE06-D3(BJ) single point in our DFT code, with a search for lower electronic states (144 atoms): 22 s on one H200.", "rev-vdW-DF2 single points on 3 structures in our DFT code, with a search for lower electronic states (152 atoms): 256 s on 16 vCPUs (AMD EPYC).", "RPBE single points on 3 structures in our DFT code, with a search for lower electronic states (152 atoms): 328 s on 16 vCPUs (Intel Xeon).", "HSE06-D3(BJ) single points on 3 structures in our DFT code, with a search for lower electronic states (152 atoms): 79 s on one H200.", "r²SCAN+rVV10 force constants by finite differences in our DFT code, 4 runs (144 to 152 atoms): 450 to 1,291 s each on 16 vCPUs (AMD EPYC).", "r²SCAN+rVV10 force constants by finite differences in our DFT code (8 atoms): 98 s on 8 vCPUs (AMD EPYC)."]}